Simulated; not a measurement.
{"formula": "Zr4Rh7Ga6", "space_group": "Im-3m", "property": "relaxed structure and formation energy", "method": {"name": "r²SCAN", "program": "dft", "known_error": "On alloys and other crystals with few anions or none in our tests, it missed measured formation enthalpies by 0.05 eV per atom and volumes by 1.5% on average. Its competing phases and elements may have used any of our builds. Put on one zero, their energies agreed within 0.13 meV per atom in nine of ten, but about one magnetic run in fifty ended in another state."}, "notes": ["A learned potential took the relaxation's first steps, and DFT finished it. No distortion of lower symmetry was looked for, except any that an order of spins or orbitals brings, so the crystal may be unstable against one.", "The hull is built from a list of measured and predicted phases of these elements, in the same method. Most of those were relaxed by a learned potential and then loosely by DFT, which in a few left the potential's cell as it was.", "In our tests the cohesive energies of 22 transition metals missed by 0.4 eV per atom on average, and a compound carries its elements' errors in proportion.", "The states at the Fermi level are averaged over about 0.1 eV.", "A label such as Rh1 counts that element's sites, in the structure's order.", "The formation energy is relative to ω-Zr (lower in r²SCAN than its usual form), fcc Rh and α-Ga.", "Our list of phases has no other structure of this formula, so none was compared."], "structure": {"cell": {"a": 8.161}, "sites": [["Zr", "8c", 0.25, 0.25, 0.25], ["Rh", "2a", 0, 0, 0], ["Rh", "12d", 0.25, 0, 0.5], ["Ga", "12e", 0.3121, 0, 0]], "relaxed_in": "r²SCAN", "before_relaxation": {"source": "a calculated one from the Alexandria database", "space_group": "Im-3m", "cell": {"a": 8.227}, "sites": [["Zr", "8c", 0.25, 0.25, 0.25], ["Rh", "2a", 0, 0, 0], ["Rh", "12d", 0.25, 0, 0.5], ["Ga", "12e", 0.3109, 0, 0]]}}, "values": {"formation_energy_eV_per_atom": -0.822, "energy_above_hull_meV_per_atom": 60, "cohesive_energy_eV_per_atom": 5.4, "band_gap_eV": 0.0, "states_at_fermi_level_per_eV_per_atom": 0.85, "unenhanced_sommerfeld_coefficient_mJ_per_K2_per_mol_of_atoms": 2.01, "density_g_per_cm3": 9.19, "volume_Å3_per_atom": 15.99, "magnetic_order": "none", "dimensions_of_bonding": 3, "is_polar": false, "nearest_neighbours_Å": {"Rh–Ga": 2.55, "Zr–Rh": 2.89}, "neighbours": {"Zr": "6 Rh at 2.89 Å and 6 Ga at 2.93 Å [distorted cuboctahedron]", "Rh1": "6 Ga at 2.55 Å [octahedron]", "Rh2": "4 Ga at 2.55 Å, 4 Rh at 2.89 Å and 4 Zr at 2.89 Å [cuboctahedron]", "Ga": "5 Rh at 2.55 Å and 4 Zr at 2.93 Å"}, "shortest_distances_of_other_pairs_Å": {"Ga–Ga": 3.07}, "lowest_mixture_of_other_formulas": [{"formula": "Rh2ZrGa", "space_group": "I4/mmm", "share_of_atoms": 0.588, "formation_energy_eV_per_atom": -0.945, "structure_is_from": "OQMD"}, {"formula": "ZrRhGa2", "space_group": "I4mm", "share_of_atoms": 0.353, "formation_energy_eV_per_atom": -0.803, "structure_is_by_analogy": true}, {"formula": "RhGa", "space_group": "Pm-3m", "share_of_atoms": 0.059, "formation_energy_eV_per_atom": -0.727, "structure_is_from": "the Materials Project"}], "energy_above_that_mixture_meV_per_atom": 60}, "notes_on_the_results": {"notes": ["No lower state came from starting with parallel or opposed spins."]}, "run_times": {"relaxation_and_ground_state": ["The learned potential PET-MAD, first guess at the structure, which DFT may not use (17 atoms): 11 s on 4 vCPUs (AMD EPYC).", "r²SCAN single point, 13 runs (17 atoms): from 11 s (5×5×5 k-mesh, light settings) to 70 s (5×5×5 k-mesh, spin-polarised, light settings) on 4 vCPUs (Intel Xeon), summing to 5.7 min.", "r²SCAN single point, 5 runs (spin-polarised, light settings): from 14 s to 26 s (both of those: 34 atoms, 54 k-points) on 16 vCPUs (Intel Xeon), summing to 96 s.", "r²SCAN relaxation (17 atoms, 6×6×6 k-mesh, 5 steps): 10 s on 16 vCPUs (Intel Xeon).", "r²SCAN single point with band energies (17 atoms, 6×6×6 k-mesh, bands at 50 k-points): 20 s on 16 vCPUs (Intel Xeon).", "Together these used 57 vCPU-minutes."]}}